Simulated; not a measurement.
{"formula": "C15H12BrN3O", "space_group": "P2_1", "property": "band gap under pressure", "method": {"name": "r²SCAN+rVV10, from cells of slightly less and more volume with the shape and atoms relaxed, at 0 K", "program": "dft", "known_error": "In our tests of r²SCAN on nine mostly stiff crystals without moments, the gap's dE/d ln V was on average 1.0 eV from the measured one and its dE/dP 7 meV per GPa, though a soft crystal's error per GPa can be many times that."}, "notes": ["Its molecules, chains or layers are only weakly bound to one another, so the modulus, and any slope per GPa, is rough.", "The remaining notes are on the crystal's structure and ground state.", "In a crystal of molecules, the gap in r²SCAN+rVV10 was typically 35 to 45% narrower than by G₀W₀ in our tests."], "structure": {"cell": {"a": 7.221, "b": 5.509, "c": 16.298, "beta": 89.91}, "sites": [["C", "2a", 0.1345, -0.0189, 0.418], ["C", "2a", 0.1681, 0.39, 0.9609], ["C", "2a", 0.1764, 0.0394, 0.4988], ["C", "2a", 0.1882, 0.1334, 0.3544], ["C", "2a", 0.1965, 0.425, 0.0442], ["C", "2a", 0.2229, 0.5664, 0.9049], ["C", "2a", 0.2465, 0.5, 0.2232], ["C", "2a", 0.2712, 0.2533, 0.5157], ["C", "2a", 0.2796, 0.6386, 0.0725], ["C", "2a", 0.283, 0.3486, 0.3708], ["C", "2a", 0.307, 0.6914, 0.1608], ["C", "2a", 0.3074, 0.7787, 0.9324], ["C", "2a", 0.3233, 0.4073, 0.4522], ["C", "2a", 0.3356, 0.8145, 0.0156], ["C", "2a", 0.3525, 0.5126, 0.3035], ["H", "2a", 0.0596, 0.816, 0.4042], ["H", "2a", 0.1033, 0.2245, 0.9396], ["H", "2a", 0.1335, 0.9193, 0.5482], ["H", "2a", 0.1509, 0.2851, 0.0864], ["H", "2a", 0.1547, 0.0818, 0.292], ["H", "2a", 0.2008, 0.5371, 0.8399], ["H", "2a", 0.2492, 0.3168, 0.1983], ["H", "2a", 0.3025, 0.3024, 0.5786], ["H", "2a", 0.3565, 0.7007, 0.3243], ["H", "2a", 0.3503, 0.9161, 0.8887], ["H", "2a", 0.3957, 0.5748, 0.4659], ["H", "2a", 0.4011, 0.9784, 0.0379], ["O", "2a", 0.3693, 0.8846, 0.1846], ["N", "2a", 0.3208, 0.5749, 0.6925], ["N", "2a", 0.3928, 0.7542, 0.7045], ["N", "2a", 0.4495, 0.9592, 0.7196], ["Br", "2a", 0.0186, 0.0782, 0.759]], "relaxed_in": "r²SCAN+rVV10", "starting_structure": "a measured one from the Crystallography Open Database"}, "values": {"gap_slope_with_pressure_meV_per_GPa": -127, "gap_slope_with_log_volume_eV": 1.36, "least_direct_gap_slope_with_log_volume_eV": 1.34, "hydrostatic_bulk_modulus_GPa": 10.7}, "ground_state": {"method": "r²SCAN+rVV10", "program": "dft", "energy_above_hull_meV_per_atom": 327, "band_gap_eV": 2.93, "magnetic_order": "none"}, "notes_on_the_results": {"notes": ["With 2% less and more volume (steps of 0.02 in ln V), and the shape and atoms relaxed, the pressure changes by +0.24 and −0.19 GPa, which is a bulk modulus of 10.7 GPa. Each 1% of volume changes a by 0.34%, b by 0.17% and c by 0.49%, and the angles too.", "The r²SCAN+rVV10 gap changes by −27 meV when squeezed and by +28 meV when stretched, so dE/d ln V is 1.36 eV and dE/dP is −127.2 meV per GPa.", "The least direct gap changes by −26 meV when squeezed and by +27 meV when stretched, so its dE/d ln V is 1.34 eV and its dE/dP is −124.6 meV per GPa.", "The remaining notes are on the crystal's structure and ground state.", "Its volume ends 8% smaller than in the measured structure from which it began. The calculation leaves out thermal and zero-point expansion."]}, "run_times": {"this_property": ["r²SCAN+rVV10 relaxation in a fixed cell, 9 runs (64 atoms, 72 k-points): from 51 s (1 step) to 4.4 min (10 steps) on 16 vCPUs (Intel Xeon), summing to 21 min.", "r²SCAN+rVV10 single point with band energies, 3 runs (64 atoms, 18 k-points, bands at 32 k-points): 27 to 31 s each on 16 vCPUs (Intel Xeon), summing to 88 s.", "Together these used 5.9 vCPU-hours."]}}